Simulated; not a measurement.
{"series": "Fluorite oxides with 4 Gd on cation sites and 2 anion vacancies, in a cell of 32 formula units, as a (111) film at +2% strain", "what_changes": "the host", "about": "These values are gathered from the members' own records, and the series may have further members that aren't given here. A pair of members is compared in the methods that have both. The methods disagree on it if two put it in opposite orders, each by more than any stated margin, and it's otherwise too close to tell if one is within that margin. Signs are counted likewise. A percentage is null where the mean size is within the margin. Agreement between methods doesn't show that they're right.", "quantities": [{"quantity": "the monoclinic (P2₁/c) phase's energy over that of the polar phase in the film's named orientation, in meV per formula unit"}, {"quantity": "the tetragonal (P4₂/nmc) phase's energy over that of the polar phase in the film's named orientation, in meV per formula unit"}, {"quantity": "the best-oriented polar phase's energy over that of the polar phase in the film's named orientation, in meV per formula unit"}, {"quantity": "the polar phase's gap, in eV", "methods_and_checks": ["DFT, from structures that the learned potential PET-MAD proposed. Each semilocal functional has its own relaxations, and any other method is a single point on those of r²SCAN+rVV10. A film is a bulk cell, strained from its own composition's stress-free polar phase. The gap counts a defect's level. The nearest checks against measurements follow. The HSE06 gap, against a film of Hf0.5Zr0.5O2: 6% too high on 1 value (mark 10%). This met our marks."], "members": [{"member": "Hf0.5Zr0.5O2", "note": "The polar phase isn't kept in LDA. Its own record lists a doubt. The cell that is listed as the polar phase is strongly distorted, and lies 29% of the way to the tetragonal phase.", "r²SCAN+rVV10": 4.12, "r²SCAN": 4.18, "PBEsol": 3.7, "HSE06": 5.24}, {"member": "HfO2", "r²SCAN+rVV10": 4.23, "r²SCAN": 4.4, "PBEsol": 3.8, "LDA": 3.77, "HSE06": 5.37}, {"member": "ZrO2", "note": "The polar phase isn't kept in LDA. Its own record lists a doubt. The cell that is listed as the polar phase is strongly distorted, and lies 28% of the way to the tetragonal phase. Of two searches for the stress-free polar phase, before any neutral vacancy was added, the less distorted cell was kept, which lay 16% of the way to another phase or variant. The other, at 45%, was 22 meV per formula unit lower in r²SCAN+rVV10.", "r²SCAN+rVV10": 3.97, "r²SCAN": 4.02, "PBEsol": 3.54, "HSE06": 5.06}], "agreement": {"margin": 0.03, "all methods": {"on_each_member's_sign": {"agree": 3, "disagree": 0}, "on_each_pair's_order": {"agree": 3, "disagree": 0}}, "r²SCAN against r²SCAN+rVV10": {"on_each_member's_sign": {"agree": 3, "disagree": 0}, "on_each_pair's_order": {"agree": 3, "disagree": 0}, "mean_difference": 0.0933, "mean_absolute_difference_as_percent_of_the_mean_size": 2.3, "mean_absolute_difference_in_changes_between_members_as_percent_of_their_mean_size": 46.2}, "PBEsol against r²SCAN+rVV10": {"on_each_member's_sign": {"agree": 3, "disagree": 0}, "on_each_pair's_order": {"agree": 3, "disagree": 0}, "mean_difference": -0.427, "mean_absolute_difference_as_percent_of_the_mean_size": 10.4, "mean_absolute_difference_in_changes_between_members_as_percent_of_their_mean_size": 3.8}, "HSE06 against r²SCAN+rVV10": {"on_each_member's_sign": {"agree": 3, "disagree": 0}, "on_each_pair's_order": {"agree": 3, "disagree": 0}, "mean_difference": 1.12, "mean_absolute_difference_as_percent_of_the_mean_size": 27.2, "mean_absolute_difference_in_changes_between_members_as_percent_of_their_mean_size": 19.2}}}, {"quantity": "the barrier to uniform reversal across the cation planes, in meV per formula unit"}, {"quantity": "the barrier on the lowest free path found, in meV per formula unit"}, {"quantity": "the polarisation that reverses across the cation planes, in μC/cm²", "methods_and_checks": ["DFT, from structures that the learned potential PET-MAD proposed. Each semilocal functional has its own relaxations, and any other method is a single point on those of r²SCAN+rVV10. A film is a bulk cell, strained from its own composition's stress-free polar phase. The nearest checks against measurements follow, for r²SCAN+rVV10. The polarisation by the tetragonal route, against spontaneous ones inferred from Y-doped HfO2 films: 12% off on 3 values (mark 20%). This met our marks. That polarisation, against √3 times the remanent one of (111) HfO2 films with Ce, Y or Zr: 2.1 times as large on 5 values (mark 20%); the changes are 46% off; 2 of 2 go the right way. This missed our marks. A remanent value counts only the part of a film that is polar and switches."], "members": [{"member": "Hf0.5Zr0.5O2", "note": "The polar phase isn't kept in LDA. Its own record lists a doubt. The cell that is listed as the polar phase is strongly distorted, and lies 29% of the way to the tetragonal phase.", "r²SCAN": 74.5, "PBEsol": 73.9}, {"member": "HfO2", "r²SCAN+rVV10": 72.4, "r²SCAN": 75.4, "PBEsol": 72.3, "LDA": 73.1}, {"member": "ZrO2", "note": "No value, as the reversed state relaxed to a structure nearer to the tetragonal phase."}]}]}